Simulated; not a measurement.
{"formula": "Y3Mg2Ag", "space_group": "P4/mmm", "property": "Bader charges", "method": {"name": "r²SCAN, with Bader's analysis of the density", "program": "our DFT code", "known_error": "In our tests on over 100 crystals, our DFT code's and VASP's mean charges of an element differed by 0.01 e in the median, and by about 0.3 e at most, in perchlorates, where our DFT code's match a calculation with all the electrons."}, "notes": ["Sites are numbered by element in the order of the structure's list, and are given only where an element's atoms differ by 0.05 e or more.", "A Bader charge is not an oxidation state: in a salt it's usually smaller, and in an alloy it also counts how the atoms share the space.", "Our own script averages the atoms' charges, and gives any maximum of the density on a bond between two like atoms of a non-metal or metalloid to those atoms.", "Electrons between the atoms, as in an electride, count as an atom's unless the density has a maximum there."], "caution": "The crystal's structure or ground state is in some doubt; see the notes after the results.", "structure": {"cell": {"a": 3.723, "c": 11.396}, "sites": [["Y", "1a", 0, 0, 0], ["Y", "2g", 0, 0, 0.3464], ["Mg", "2h", 0.5, 0.5, 0.1694], ["Ag", "1d", 0.5, 0.5, 0.5]], "relaxed_in": "r²SCAN", "starting_structure": "a calculated one from the Alexandria database"}, "values": {"mean_charges_e": {"Y": 1.21, "Mg": -0.85, "Ag": -1.93}, "charges_of_unlike_sites_e": {"Y1": 0.98, "Y2": 1.33}, "mean_basin_volumes_Å3": {"Y": 21.4, "Mg": 29.6, "Ag": 34.4}}, "ground_state": {"method": "r²SCAN", "program": "our DFT code", "energy_above_hull_meV_per_atom": 6, "magnetic_order": "ferromagnetic", "kind_of_order_is_decided_in_this_method": false}, "notes_on_the_results": {"notes": ["The remaining notes are on the crystal's structure and ground state.", "The magnetic order is undecided, since a rougher run with opposed spins, which are slight within the atomic spheres, ended near or below parallel spins and wasn't followed up. DFT often gives a metal weak moments that the real one lacks, so this one's may not be real."]}, "run_times": {"this_property": ["Our DFT code, r²SCAN single point with Bader charges (6 atoms, 588 k-points, spin-polarised): 60 s on 4 vCPUs (AMD EPYC)."]}}